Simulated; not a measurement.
{"formula": "SrPdPtSn2", "space_group": "I-4m2", "property": "Mössbauer parameters", "of": {"nucleus": "119Sn"}, "method": {"name": "r²SCAN", "program": "dft", "known_error": "In our tests its isomer shifts missed 27 measured ones by 0.12 mm/s on average, and its splittings were typically a quarter off, and too large for tin(II)."}, "notes": ["The parameters are for atoms at rest. Velocities are for the γ ray of 23.87 keV. The splitting has the sign of eQVzz, for the excited level's tabulated quadrupole moment Q of −132 mb (Stone, IAEA, INDC(NDS)-0833, 2021).", "The isomer shift is against CaSnO₃ or SnO₂, from the density at the nucleus by a straight line that is fitted to the measured shifts of 27 sites. How well it ranks similar crystals hasn't been tested.", "Spin–orbit coupling is left out, which can move the gradients at and beside Pt and Sn. In our tests it moved some heavy elements' by next to nothing, and Bi's in Bi₂Se₃ by over half."], "values": {"sites": {"Sn": {"isomer_shift_mm_per_s": 1.82, "quadrupole_splitting_mm_per_s": -0.78, "Vzz_1e21_V_per_m2": 9.23, "asymmetry": 0.32, "Vzz_axis": "along c (towards a neighbouring Sn)"}}}, "structure": {"cell": {"a": 4.698, "c": 10.83}, "sites": [["Sr", "2a", 0, 0, 0], ["Pd", "2c", 0, 0.5, 0.25], ["Pt", "2d", 0, 0.5, 0.75], ["Sn", "4e", 0, 0, 0.3637]], "relaxed_in": "r²SCAN", "starting_structure": "a calculated one from the Alexandria database"}, "ground_state": {"method": "r²SCAN", "program": "dft", "energy_above_hull_meV_per_atom": 64, "magnetic_order": "none"}, "notes_on_the_results": {"notes": ["By Löwdin's projections, Sn's valence shell holds 1.37 s and 2.82 p electrons, of which the p orbital along the axis of Vzz holds 0.85 electrons, and the two across it 0.98 each on average. These counts move charge from anions to cations, so they compare only between sites with like neighbours, and to about 0.03 electron. In our tests an imbalance of under 0.2 electron followed the gradient poorly. In a few test crystals an s electron was worth about +3.6 mm/s of shift, and a p electron −0.4."]}, "run_times": {"this_property": ["r²SCAN single point with electric field gradients (5 atoms, 3,888 k-points): 14 s on 16 vCPUs (AMD EPYC).", "r²SCAN single point with electric field gradients (5 atoms, 1,600 k-points): 50 s on 4 vCPUs (Intel Xeon).", "r²SCAN single point (5 atoms, 864 k-points): 56 s on 4 vCPUs (Intel Xeon).", "Together these used 11 vCPU-minutes."]}}